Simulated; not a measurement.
{"formula": "TaRhSn", "space_group": "F-43m", "property": "lattice thermal conductivity", "of": {"temperature_K": 300}, "method": {"name": "the phonons' Boltzmann equation with three-phonon, four-phonon and isotope scattering, and wave-like tunnelling between branches, on forces from r²SCAN", "program": "The DFT code, phono3py 4.13 and FourPhonon 1.3, with our own scripts for the force constants", "known_error": "In our test of r²SCAN near 300 K on 44 crystals that are bonded in three dimensions, it lay typically 13% above single crystals' measured values and 50% above polycrystals', and one in ten was off by a factor of 2."}, "notes": ["The conductivity is a mean over directions, for the perfect lattice as it is at 0 K, whether or not that survives to this temperature.", "The force constants were fitted to the forces in 78 randomly displaced supercells, with Born charges found by perturbation theory with r²SCAN.", "The strongest bonds set the cubic forces' share, which says little of a loosely held atom.", "The carriers' medians are weighted by the heat that each mode carries, and that of the free path needn't be the product of the other two. These medians follow whichever modes still carry the heat, so more scattering can raise them.", "Branches are counted from the lowest at each wavevector.", "The phonons' mesh has 4,913 wavevectors, and a listed mode's share of the heat is that of all its equivalent wavevectors together. The modes nearest Γ also stand for the longer waves that the mesh misses, so their shares, and those of the lowest frequencies, depend on the mesh.", "The grains' walls are taken to scatter every phonon.", "The crystal is taken as perfectly ordered, and any mixing of its elements on one kind of site, as in a solid solution, would usually lower the conductivity, and greatly if their masses differ widely.", "Wavevectors q are in the reciprocal axes of the conventional cell.", "The values leave out spin–orbit coupling.", "The remaining notes are on the crystal's structure and ground state.", "In an intermetallic compound, boride, carbide or silicide of a transition metal, the gap in r²SCAN can be too wide as well as too narrow.", "With spin–orbit coupling a gap in r²SCAN is usually too narrow, so it needn't be nearer the real one than the gap without."], "structure": {"cell": {"a": 6.155}, "sites": [["Ta", "4a", 0, 0, 0], ["Rh", "4c", 0.25, 0.25, 0.25], ["Sn", "4b", 0.5, 0.5, 0.5]], "relaxed_in": "r²SCAN", "starting_structure": "a calculated one from the Materials Project"}, "values": {"conductivity_W_per_m_K": 19, "isotopically_pure_conductivity_W_per_m_K": 20, "conductivity_in_100_nm_grains_W_per_m_K": 10, "frequency_below_which_heat_is_carried_in_100_nm_grains_cm-1": {"50%": 93, "90%": 161}, "percent_of_heat_by_the_lowest_three_branches_in_100_nm_grains": 77, "lattice_thermal_diffusivity_mm2_per_s": 9.5, "isochoric_heat_capacity_MJ_per_m3_K": 2.02, "heat_carriers": {"median_free_path_nm": 59, "median_speed_km_per_s": 2.5, "median_lifetime_ps": 19, "percent_of_heat_capacity_that_carries_half_the_heat": 2.3}, "frequency_below_which_heat_is_carried_cm-1": {"50%": 71, "90%": 151}, "percent_of_heat_by_frequency_cm-1": {"0 to 20": 6, "20 to 40": 21, "40 to 60": 15, "60 to 80": 13, "80 to 100": 15, "100 to 120": 8, "120 to 140": 7, "140 to 160": 7, "160 to 180": 4, "over 180": 3}, "percent_of_heat_by_branch": {"1": 25, "2": 27, "3": 34, "4": 5, "5": 4, "6": 5, "7 to 9": 1}, "modes_that_carry_the_most_heat": [{"branch": 3, "at": "q = (1/17, 1/17, 1/17)", "equivalent_wavevectors": 8, "frequency_cm-1": 28, "speed_km_per_s": 5.0, "lifetime_ps": 200, "percent_of_heat": 5.6}, {"branch": 3, "at": "q = (2/17, 0, 0)", "equivalent_wavevectors": 6, "frequency_cm-1": 31, "speed_km_per_s": 4.8, "lifetime_ps": 220, "percent_of_heat": 3.9}, {"branch": 3, "at": "q = (2/17, 2/17, 0)", "equivalent_wavevectors": 12, "frequency_cm-1": 44, "speed_km_per_s": 4.8, "lifetime_ps": 82, "percent_of_heat": 2.5}, {"branch": 3, "at": "q = (3/17, 1/17, 1/17)", "equivalent_wavevectors": 24, "frequency_cm-1": 52, "speed_km_per_s": 4.8, "lifetime_ps": 45, "percent_of_heat": 2.4}, {"branch": 1, "at": "q = (1/17, 1/17, 1/17)", "equivalent_wavevectors": 8, "frequency_cm-1": 14, "speed_km_per_s": 2.5, "lifetime_ps": 310, "percent_of_heat": 2.1}, {"branch": 2, "at": "q = (1/17, 1/17, 1/17)", "equivalent_wavevectors": 8, "frequency_cm-1": 14, "speed_km_per_s": 2.5, "lifetime_ps": 310, "percent_of_heat": 2.1}, {"branch": 1, "at": "q = (3/17, 1/17, 1/17)", "equivalent_wavevectors": 24, "frequency_cm-1": 27, "speed_km_per_s": 2.5, "lifetime_ps": 120, "percent_of_heat": 1.7}, {"branch": 2, "at": "q = (3/17, 1/17, 1/17)", "equivalent_wavevectors": 24, "frequency_cm-1": 28, "speed_km_per_s": 2.6, "lifetime_ps": 100, "percent_of_heat": 1.6}], "heat_capacity_weighted_anharmonic_linewidth_percent_of_frequency": 0.56, "cubic_forces_at_classical_thermal_displacements_percent_of_harmonic": 12, "four_phonon_percent_of_heat_carrying_phonons_scattering": 3, "tunnelling_percent_of_conductivity": 0}, "ground_state": {"method": "r²SCAN", "program": "dft", "energy_above_hull_meV_per_atom": 0, "magnetic_order": "none"}, "notes_on_the_results": {"notes": ["The conductivity would be 3% higher without four-phonon scattering, and 2% lower in the relaxation-time approximation.", "Our own correction for the longest sound waves, which phono3py's mesh samples poorly, gives 8% of the conductivity.", "By the fitted force constants, the lowest optical mode at Γ is 162 cm⁻¹, with 51% of its kinetic energy on Ta and 43% on Sn; and the lowest mode of the waves that double the cell, at L, is 98 cm⁻¹, moving the atoms mostly across the wavevector, with 40% of its kinetic energy on Ta, 31% on Rh and 28% on Sn. A mode can be low because its atoms are heavy, so these shares needn't show which atom is held most loosely.", "A separate calculation of its harmonic spectrum, by frozen waves, found no imaginary mode at its own wavevectors."]}, "run_times": {"this_property": ["Drawing of randomly displaced supercells: 1 s on 4 vCPUs (AMD EPYC).", "r²SCAN single point, 76 runs: from 16 s (18 atoms, 18 k-points) to 38 s (30 atoms, 16 k-points) on 4 vCPUs (AMD EPYC), summing to 31 min.", "r²SCAN single point, 6 runs (30 atoms): from 10 s (18 k-points) to 20 s (36 k-points) on 16 vCPUs (AMD EPYC), summing to 94 s.", "r²SCAN DFPT permittivity and Born charges with their ground state (3 atoms, 6×6×6 k-mesh, further k-points of its own for the field's response): 14 s on 4 vCPUs (Intel Xeon 6975P-C).", "phono3py and FourPhonon, phonon Boltzmann transport with three-phonon scattering and randomly sampled four-phonon processes, after a fit of force constants to given forces (3 atoms, 4,913 three-phonon q-points): 88 s on 16 vCPUs (AMD EPYC).", "Together these used 2.9 vCPU-hours."]}}